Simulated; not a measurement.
{"formula": "Ga3AlSe4", "space_group": "P6_3mc", "property": "relaxed structure and formation energy", "method": {"name": "r²SCAN+rVV10", "program": "dft", "known_error": "On layered crystals in our tests, it missed measured formation enthalpies by 0.08 eV per atom and volumes by 1.9% on average. Its competing phases and elements may have used any of our builds. Put on one zero, their energies agreed within 0.13 meV per atom in nine of ten, but about one magnetic run in fifty ended in another state."}, "notes": ["A learned potential took the relaxation's first steps, and DFT finished it. No distortion of lower symmetry was looked for, except any that an order of spins or orbitals brings, so the crystal may be unstable against one.", "The hull is built from a list of measured and predicted phases of these elements, in the same method. Most of those were relaxed by a learned potential and then loosely by DFT, which in a few left the potential's cell as it was.", "A label such as Ga1 counts that element's sites, in the structure's order.", "The formation energy is relative to α-Ga, fcc Al and trigonal Se.", "Our list of phases has no other structure of this formula, so none was compared.", "The gap in r²SCAN+rVV10 is typically 20 to 30% too narrow, by our tests."], "values": {"formation_energy_eV_per_atom": -0.717, "energy_above_hull_meV_per_atom": 17, "cohesive_energy_eV_per_atom": 3.67, "band_gap_eV": 1.45, "gap_is_direct": false, "least_direct_gap_eV": 1.68, "density_g_per_cm3": 4.65, "volume_Å3_per_atom": 24.64, "magnetic_order": "none", "dimensions_of_bonding": 2, "is_polar": true, "nearest_neighbours_Å": {"Ga–Ga": 2.43, "Al–Se": 2.44, "Ga–Se": 2.46}, "neighbours": {"Ga1 and Ga2": "1 Ga at 2.43 Å and 3 Se at 2.46 Å [GaSe₃, with angles of 99 and 100°]", "Ga3": "3 Se at 2.46 Å and 1 Al at 2.49 Å [GaSe₃, with angles of 99°]", "Al": "3 Se at 2.44 Å and 1 Ga at 2.49 Å [AlSe₃, with angles of 100°]", "Se1, Se3 and Se4": "3 Ga at 2.46 Å", "Se2": "3 Al at 2.44 Å"}, "shortest_distances_of_other_pairs_Å": {"Al–Al": 3.75}, "lowest_mixture_of_other_formulas": [{"formula": "GaSe", "space_group": "P-6m2", "share_of_atoms": 0.625, "formation_energy_eV_per_atom": -0.676, "structure_is_from": "the Materials Project"}, {"formula": "Al2Se3", "space_group": "Pnma", "share_of_atoms": 0.312, "formation_energy_eV_per_atom": -0.996, "structure_is_by_analogy": true}, {"formula": "Ga", "share_of_atoms": 0.062}], "energy_above_that_mixture_meV_per_atom": 17}, "structure": {"cell": {"a": 3.752, "c": 32.324}, "sites": [["Ga", "2a", 0, 0, 0], ["Ga", "2a", 0, 0, 0.0752], ["Ga", "2b", "1/3", "2/3", 0.2487], ["Al", "2b", "1/3", "2/3", 0.3257], ["Se", "2a", 0, 0, 0.2125], ["Se", "2a", 0, 0, 0.3607], ["Se", "2b", "1/3", "2/3", 0.464], ["Se", "2b", "1/3", "2/3", 0.6109]], "relaxed_in": "r²SCAN+rVV10", "before_relaxation": {"source": "a calculated one, made by putting other elements into a structure from the Materials Project or the Crystallography Open Database and relaxing it with the learned potential PET-OMat", "space_group": "P6_3mc", "cell": {"a": 3.814, "c": 35.423}, "sites": [["Ga", "2a", 0, 0, 0], ["Ga", "2a", 0, 0, 0.0697], ["Ga", "2b", "1/3", "2/3", 0.2499], ["Al", "2b", "1/3", "2/3", 0.3207], ["Se", "2a", 0, 0, 0.2164], ["Se", "2a", 0, 0, 0.3529], ["Se", "2b", "1/3", "2/3", 0.4667], ["Se", "2b", "1/3", "2/3", 0.6028]]}}, "notes_on_the_results": {"notes": ["Through its 3 Se, each Ga shares corners with 6 Ga (Ga–Se–Ga 99 to 100°). Through its 3 Se, Al shares corners with 6 Al (Al–Se–Al 100°).", "The strongest bonds, judged by their lengths, form layers, and the shortest contact between those is Se–Se at 3.93 Å.", "The Al₂Se₃ in the mixture lies 5 meV per atom below a measured form, which is in space group Cc (COD 2310488).", "No moments survive from a start with parallel spins.", "The band gap is indirect, from Γ to M. The least direct gap lies at Γ."]}, "run_times": {"relaxation_and_ground_state": ["The learned potential PET-MAD, first guess at the structure, which DFT may not use (16 atoms): 13 s on 4 vCPUs (Intel Xeon).", "r²SCAN+rVV10 single point (16 atoms, 36 k-points, spin-polarised): 46 s on 4 vCPUs (AMD EPYC).", "r²SCAN+rVV10 relaxation, 2 runs (16 atoms): 15 s (36 k-points, 6 steps) and 24 s (200 k-points, 5 steps) on 16 vCPUs (AMD EPYC).", "r²SCAN+rVV10 single point with band energies (16 atoms, 36 k-points, bands at 42 k-points): 15 s on 16 vCPUs (AMD EPYC).", "r²SCAN+rVV10 single point with band energies, 2 runs (16 atoms, 36 k-points): 26 s (bands at 10 k-points) and 31 s (bands at 18 k-points) on 4 vCPUs (AMD EPYC).", "Together these used 22 vCPU-minutes."]}}